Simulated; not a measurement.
{"formula": "Bi3SbO7", "space_group": "P-1", "property": "point defect", "of": {"defect": "Bi vacancy", "site": ["Bi", "2i", 0.2611, 0.543, 0.3678]}, "method": {"name": "HSE06 supercell at one k-point, with the atoms held where r²SCAN left them after a search in PBEsol, and corrected for its size", "program": "VASP 6.6.1, with our DFT code for the band gap and the permittivities, and pydefect 0.10.1 for the correction"}, "notes": ["Only the nearest neighbours are listed, so longer bonds may be left out.", "In such a compound of Bi, HSE06's gap may be too wide as well as too narrow, and the levels' depths err with it.", "The remaining notes are on the crystal's structure and ground state.", "With spin–orbit coupling a gap in r²SCAN is usually too narrow, so it needn't be nearer the real one than the gap without."], "caution": "Some of these results are doubtful; see the notes after them.", "values": {"host_band_gap_eV": 3.53, "stable_charges": null, "transition_levels": [{"charges": "+1/-3", "above_valence_band_eV": null, "below_conduction_band_eV": null}]}, "structure": {"cell": {"a": 6.643, "b": 7.032, "c": 7.62, "alpha": 73.5, "beta": 89.24, "gamma": 75.84}, "sites": [["Bi", "2i", 0.2611, 0.543, 0.3678], ["Bi", "2i", 0.2647, 0.4962, 0.8777], ["Bi", "2i", 0.4883, 0.009, 0.2557], ["Sb", "1a", 0, 0, 0], ["Sb", "1b", 0, 0, 0.5], ["O", "2i", 0.0942, 0.9279, 0.2687], ["O", "2i", 0.1118, 0.7026, 0.6189], ["O", "2i", 0.1141, 0.7017, 0.0355], ["O", "2i", 0.2738, 0.0576, 0.524], ["O", "2i", 0.2741, 0.0499, 0.9424], ["O", "2i", 0.4703, 0.3775, 0.1839], ["O", "2i", 0.4722, 0.3381, 0.6371]], "relaxed_in": "r²SCAN", "starting_structure": "a measured one from the Crystallography Open Database"}, "ground_state": {"method": "r²SCAN", "program": "our DFT code", "energy_above_hull_meV_per_atom": 0, "magnetic_order": "none"}, "notes_on_the_results": {"notes": ["Charges from +3 to −3 were calculated, in a supercell of 66 atoms whose images lie 10.0 Å apart. There, at one mean-value k-point, away from Γ, VASP relaxed 52 defect structures with PBEsol, and then, with r²SCAN, the best at each charge that the defect held. A relaxation stops, often at its first step in the second functional, once it is predicted to gain under 4 meV more in the first or 8 meV in the second, and that gain is counted. One that runs out of steps may have up to 50 meV left. The size correction (after Kumagai and Oba) uses a static permittivity of 18 to 54 by axis. Of three sites it is on the one that is lowest at a charge of −3, by 0.22 and 0.80 eV in PBEsol. Its other charges were started only there, and on another site its levels may differ.", "VASP then ran HSE06 on five of the defect's structures and on the perfect cell, with the atoms held. Those are the states that were stable in r²SCAN or might become so, and the hybrid hasn't tested any other charge. The valence-band top is the perfect cell's highest level, moved by r²SCAN's step from its k-point to the true top, and the gap of 3.5 eV is HSE06's by our DFT code. These values leave out spin–orbit coupling, which narrows the ground state's gap by 0.25 eV.", "A charge of +2 isn't counted, since its last carriers may belong to the host, and stay near the defect only in so small a cell. But it may be a real state of the defect.", "As the Fermi level rises through the gap, the defect's charge seems to go from +2 to +1, then −3. (+2/+1) isn't settled, and came out 0.28 eV above the valence-band top and 3.25 eV below the conduction-band bottom. (+1/−3) isn't settled: at a charge of −2, the search for a trapped hole found only one that has at most a quarter of its orbital on any one atom, and whose depth this method can't give. Such a carrier can still be a small polaron that one atom shares with its neighbours. By r²SCAN or r²SCAN+rVV10, with the self-interaction taken out, most that we examined had over two thirds of their orbital on seven atoms. Whatever that state's energy, the charges −1 and −3 cross 0.81 eV above the valence-band top and 2.72 eV below the conduction-band bottom. The charge of +1 may not be stable at all, since the state at a charge of −2 may lie lower.", "Counting from the valence-band top, the study from r²SCAN's energies, in the same gap, has (+1/−3) unsettled at 0.94 eV. Not all of that study's levels are settled.", "At a charge of −3, its 6 nearest O (at first 2.13 to 2.56 Å away) move about 0.25 Å outwards. At a charge of +1, its 6 nearest O (at first 2.13 to 2.56 Å away) move by 0.2 to 0.4 Å outwards. At a charge of +2, with one unpaired electron and 82% of the atoms' spin on six O and one Bi, one O atom nearby moves 1.3 Å towards the site, and then has 1 O at 1.23 Å, while one other O atom moves 0.9 Å towards the site.", "At a charge of 0, HSE06 leaves a force of 1.9 eV/Å, net of any in the perfect cell, on an atom of a localised state that misses being stable by 0.21 eV, so that state might gain up to some tenths of an eV by relaxing.", "At a charge of −1 or above, the vacancy's holes can bond the anions around it in many ways. So further starting structures brought those anions together, or moved one towards the empty site. The most promising new structures, if any, were also relaxed in r²SCAN, and count where it finds them clearly lower. A still lower one isn't ruled out. That near the valence-band top, and at so high a charge, (+2/+1) may not lie in the gap at all, given the error of the correction for the cell's size.", "These further numbers aren't settled. By HSE06's own states, at +2, +1, 0, −1 and −3, (+1/−3) lies 0.88 eV above the valence-band top.", "The study in r²SCAN has these doubts, which the hybrid hasn't tested. A separate search, for the crystal's neutral vacancies, which our DFT code relaxed from a learned potential's guesses, found this defect lower, with a formation energy at the valence-band top of 3.68 eV at a charge of 0, though perhaps on another site. So a stable charge or a level may be missing or wrong here.", "The remaining notes are on the crystal's structure and ground state.", "Without spin–orbit coupling, a wide gap in r²SCAN of an oxide of Bi is typically within about 10% of the measured edge of absorption."], "on_the_method": {"known_error": "This sort of defect wasn't checked systematically, but donors' levels deeper than 0.1 eV were 0.3 eV from measured ones on average, and anion vacancies' 0.5 eV."}}, "run_times": {"this_property": ["Our DFT code, r²SCAN single point (22 atoms, 36 k-points): 13 s on 4 vCPUs (Intel Xeon 6975P-C).", "Our DFT code, HSE06 single point with band energies (22 atoms, 36 k-points, bands at 3 k-points): 4.4 min on 16 vCPUs (AMD EPYC).", "Our DFT code, r²SCAN single point with band energies (22 atoms, 60 k-points, bands at 4 k-points): 10 s on 16 vCPUs (AMD EPYC).", "Our DFT code, r²SCAN DFPT Γ-point phonons, permittivity and Born charges with their ground state (22 atoms, 48 k-points, further k-points of its own for the field's response): 2.1 min on 16 vCPUs (AMD EPYC).", "pydefect, finite-size charge corrections, 73 runs: 2 to 6 s each on 4 vCPUs, summing to 3.3 min.", "Its runs, timed or not, include those on the perfect crystal, and the semilocal search for the defect's structures."]}}